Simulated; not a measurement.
{"formula": "C8H9F8N4NiSb", "space_group": "P4/nmm", "property": "lattice thermal conductivity", "of": {"temperature_K": 600}, "method": {"name": "the phonons' Boltzmann equation with three-phonon, four-phonon and isotope scattering but none by spins, and wave-like tunnelling between branches, on forces from r²SCAN+rVV10", "program": "The DFT code, phono3py 4.13 and FourPhonon 1.3, with our own scripts for the force constants", "known_error": "In our tests near 300 K, some in PBEsol, crystals that were too anharmonic for this method or had imaginary modes came out at 0.3 to 4 times the measured value."}, "notes": ["The forces are those of the antiferromagnetic state that was calculated, at 0 K. Heat that the spins carry is left out, and so is their scattering of phonons. That scattering would lower the lattice's part, above all where the spins are disordered. In our test at 300 K, MnF₂, MnO and MnTe, and NiO and Fe₂O₃ with a U, came out at 0.7 to 1.4 times their measured conductivities, but Cr₂O₃ at 3.4 times.", "An element's sites are numbered in the order in which the structure lists them.", "Wavevectors q are in the reciprocal axes of the conventional cell.", "The values leave out spin–orbit coupling.", "The remaining notes are on the crystal's structure and ground state.", "Without a U, the gap in r²SCAN+rVV10 of a compound with moments on an open d shell can be several times too narrow.", "r²SCAN+rVV10 can choose the wrong magnetic order, or give one to a crystal that really has none."], "caution": "Some of these results are doubtful; see the notes after them.", "structure": {"origin_choice": 2, "cell": {"a": 9.774, "c": 6.394}, "sites": [["Ni", "2a", 0.75, 0.25, 0], ["Sb", "2c", 0.25, 0.25, 0.4042], ["C", "16k", 0.0254, 0.5747, 0.1702], ["N", "8g", 0.1003, 0.8997, 0], ["H", "2b", 0.75, 0.25, 0.5], ["H", "16k", 0.0463, 0.6338, 0.3092], ["F", "2c", 0.25, 0.25, 0.1102], ["F", "2c", 0.25, 0.25, 0.699], ["F", "4f", 0.75, 0.25, 0.3227], ["F", "8i", 0.25, 0.0554, 0.4073]], "relaxed_in": "r²SCAN+rVV10", "starting_structure": "a measured one from the Crystallography Open Database"}, "values": {"conductivity_W_per_m_K": null}, "ground_state": {"method": "r²SCAN+rVV10", "program": "dft", "energy_above_hull_meV_per_atom": 199, "magnetic_order": "antiferromagnetic"}, "notes_on_the_results": {"notes": ["The conductivity isn't settled, since the calculation gives its phonons a mean width of 23.0% of their frequencies, counting none as over 100%, which is too wide for the method, whose limit is 8%. That width may be the method's error, since the crystal has stiff bonds, with phonons up to 3244 cm⁻¹, and where such bonds swing, as in a molecular ion, this method can overstate four-phonon scattering. Without four-phonon scattering, whose calculated rates are unsure once they are so high, the mean width would be 4.9%. The fitted force constants give no imaginary phonon.", "The solution itself came to 1.25 W/(m K), as a mean over directions. That and the figures below may be far off, and count as no values. In our tests, crystals that were too anharmonic mostly came out at 0.4 to 0.9 times their measured conductivities, but CuI at 4 times. The force constants were fitted to the forces in 12 randomly displaced supercells, with Born charges found by perturbation theory with PBEsol+U, on the crystal as relaxed in that, with a U of 6.2 eV on Ni.", "By direction, the solution came to 1.13 W/(m K) in the plane of a and b, and 1.50 along c.", "The heat capacity is 2.98 MJ/(m³ K). In displacements as large as classical thermal motion's, the cubic forces are 19% of the harmonic ones. The strongest bonds set that figure, which says little of a loosely held atom. Over all the modes, most of which carry little heat, the phonons' widths are on average 23.0% of their frequencies, and would be 4.9% without four-phonon scattering. Four-phonon collisions make 45% of the scattering of those that carry the heat.", "Half of the heat is carried by phonons below 212 cm⁻¹, and nine tenths below 679, in a spectrum that reaches 3244 and whose widest gap runs from 1663 to 3220. Half is carried by free paths of over 0.63 nm, in modes that hold 4.6% of the heat capacity. Half is carried by phonons that are faster than 1.7 km/s, and half by those that live longer than 0.35 ps. These medians follow whichever modes still carry the heat, so more scattering can raise them.", "By frequency, in steps of 100 cm⁻¹ from zero, the shares of the heat are 33, 15, 18, 3, 11, 2, 10, 3, 1 and 1%, with 5% above 1000. By branch, counted from the lowest at each wavevector, the first 6 carry 6, 3, 1, 1, 0 and 0%, and the other 180 together 90%.", "These are the 8 modes with the largest shares of the heat on this mesh of 63 wavevectors, each with its number of equivalent wavevectors, its frequency, speed and lifetime, and their joint share: branch 12 at q = (1/3, 1/3, 1/7), ×8, 68 cm⁻¹, 3.8 km/s, 0.65 ps, 4.8%; branch 1 at q = (1/3, 0, 0), ×4, 15 cm⁻¹, 1.7 km/s, 2.5 ps, 3.4%; branch 75 at q = (1/3, 1/3, 1/7), ×8, 476 cm⁻¹, 1.9 km/s, 1.8 ps, 2.9%; branch 16 at q = (1/3, 0, 1/7), ×8, 87 cm⁻¹, 4.1 km/s, 0.26 ps, 2.1%; branch 75 at q = (1/3, 1/3, 3/7), ×8, 478 cm⁻¹, 1.8 km/s, 1.3 ps, 1.9%; branch 16 at q = (1/3, 0, 0), ×4, 89 cm⁻¹, 4.0 km/s, 0.48 ps, 1.9%; branch 22 at q = (1/3, 1/3, 1/7), ×8, 123 cm⁻¹, 3.3 km/s, 0.24 ps, 1.8%; branch 50 at q = (1/3, 1/3, 3/7), ×8, 247 cm⁻¹, 2.2 km/s, 0.61 ps, 1.3%. The modes nearest Γ also stand for the longer waves that the mesh misses, so their shares, and those of the lowest frequencies, depend on the mesh. The four-phonon rates are sampled at random, so the lifetime and share of a mode that is scattered mostly that way can be far off.", "It would be 31% higher without four-phonon scattering, 1% higher with one isotope of each element, and the same by relaxation times. Tunnelling between modes gives 84% of it, or 1.1 W/(m K), which is left out of the shares of the heat above. In grains of 100 nm, whose walls scatter every phonon, it is 1.25 W/(m K), or 100% as much. That includes 1.1 W/(m K) of tunnelling, which was calculated again with the walls' scattering added to the modes' widths. Of the heat in those grains, tunnelling aside, half is carried below 212 cm⁻¹ and nine tenths below 680, and the lowest three branches carry 9%. With tunnelling, the conductivity within such a grain is 1.13 W/(m K) along a, 1.13 along b and 1.50 along c. Tunnelling isn't calculated again for the mean values without four-phonon scattering and with one isotope of each element, but is held at 1.1 W/(m K).", "By the fitted force constants, the lowest optical mode at Γ is 41 cm⁻¹, with 85% of its kinetic energy on F (37% on F4 and 34% on F1); and the lowest mode of the waves that double the cell, at X, is 25 cm⁻¹, moving the atoms mostly along c, with 47% of its kinetic energy on F (21% on F4 and 12% on F1), 18% on Sb and 15% on C. Under 40 cm⁻¹ the fit can be off by tens of cm⁻¹, and can hide a weak instability. A mode can be low because its atoms are heavy, so these shares needn't show which atom is held most loosely.", "At 600 K its phonons are strongly damped. Heat then also shifts their frequencies, which is left out, and can change the value by a third or more. The widths and the four-phonon share may be too high, and the conductivity too low, since the crystal has stiff bonds, with phonons up to 3244 cm⁻¹, and where such bonds swing, as in a molecular ion, this method can overstate four-phonon scattering. Hydrogen's zero-point motion is large, and its effect on the force constants is left out. In our test, r²SCAN gave LiH 1.5 times its measured conductivity, and NaH 3 times a pressed pellet's.", "In its harmonic spectrum, by frozen waves, a mode at Γ or on the zone's boundary is too soft, beside the calculation's noise, to be sure of its frequency or that it's real."]}, "run_times": {"this_property": ["Drawing of randomly displaced supercells: 18 s on 4 vCPUs (AMD EPYC).", "r²SCAN+rVV10 single point, 16 runs (spin-polarised): from 48 s (372 atoms, 1 k-point) to 4.3 min (620 atoms, 2 k-points) on 16 vCPUs (AMD EPYC), summing to 41 min.", "PBEsol+U single point (124 atoms, 8 k-points, spin-polarised): 19 s on 16 vCPUs (AMD EPYC).", "PBEsol+U relaxation, 2 runs (124 atoms, spin-polarised): 47 s (36 k-points, 2 steps) and 50 s (8 k-points, 10 steps) on 16 vCPUs (AMD EPYC).", "PBEsol+U single point with band energies, 2 runs (124 atoms, 36 k-points, spin-polarised): 53 s (bands at 15 k-points) and 1.7 min (bands at 31 k-points) on 16 vCPUs (AMD EPYC).", "PBEsol+U DFPT permittivity and Born charges with their ground state (124 atoms, 18 k-points, further k-points of its own for the field's response, spin-polarised): 2.6 min on 16 vCPUs (AMD EPYC).", "phono3py and FourPhonon, phonon Boltzmann transport with three-phonon scattering and randomly sampled four-phonon processes, after a fit of force constants to given forces (62 atoms, 63 three-phonon q-points): 10 min on 16 vCPUs (AMD EPYC).", "Together these used 16 vCPU-hours."]}}